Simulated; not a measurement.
{"formula": "SrCa2TeO6", "space_group": "P2_1/c", "property": "Bader charges", "method": {"name": "r²SCAN, with Bader's analysis of the density", "program": "our DFT code", "known_error": "In our tests on over 100 crystals, our DFT code's and VASP's mean charges of an element differed by 0.01 e in the median, and by about 0.3 e at most, in perchlorates, where our DFT code's match a calculation with all the electrons."}, "notes": ["A Bader charge is not an oxidation state: in a salt it's usually smaller, and in an alloy it also counts how the atoms share the space.", "Our own script averages the atoms' charges, and gives any maximum of the density on a bond between two like atoms of a non-metal or metalloid to those atoms.", "The values leave out spin–orbit coupling.", "The remaining notes are on the crystal's structure and ground state.", "The gap in r²SCAN is typically 20 to 30% too narrow, by our tests."], "structure": {"cell": {"a": 5.635, "b": 5.996, "c": 9.874, "beta": 123.79}, "sites": [["Sr", "2a", 0, 0, 0], ["Ca", "4e", 0.2191, 0.0453, 0.731], ["Te", "2d", 0.5, 0, 0.5], ["O", "4e", 0.1774, 0.1635, 0.4638], ["O", "4e", 0.2505, 0.7403, 0.4053], ["O", "4e", 0.4102, 0.0897, 0.2875]], "relaxed_in": "r²SCAN", "starting_structure": "a calculated one from the Alexandria database"}, "values": {"mean_charges_e": {"Sr": 1.61, "Ca": 1.61, "Te": 3.42, "O": -1.37}, "mean_basin_volumes_Å3": {"Sr": 16.4, "Ca": 12.3, "Te": 8.5, "O": 14.9}}, "ground_state": {"method": "r²SCAN", "program": "our DFT code", "energy_above_hull_meV_per_atom": 61, "magnetic_order": "none"}, "run_times": {"this_property": ["Our DFT code, r²SCAN single point with Bader charges (20 atoms, 140 k-points): 12 s on 16 vCPUs (AMD EPYC)."]}}